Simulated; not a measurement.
{"formula": "Ra2AgIO6", "space_group": "Fm-3m", "property": "electric field gradients and quadrupole couplings", "method": {"name": "r²SCAN", "program": "dft", "known_error": "In our tests on 74 crystals, 83 quadrupole couplings of various elements lay typically 10% from the measured ones, and within 25% four times in five, though small ones can be far off."}, "notes": ["The gradients are for atoms at rest. Vzz is the tensor's principal value of largest size. A coupling is the size of eQVzz/h, for the isotope's tabulated quadrupole moment Q (Stone, IAEA, INDC(NDS)-0833, 2021).", "Spin–orbit coupling is left out, which can move the gradients at and beside I. In our tests it moved some heavy elements' by next to nothing, and Bi's in Bi₂Se₃ by over half.", "The remaining notes are on the crystal's structure and ground state.", "Nearly all the compounds of Ra from which the hull is built are copies of like elements' compounds, so a missing competing phase is likelier than usual.", "r²SCAN puts Cu's and Ag's filled d levels too high, so such a compound's gap is typically 0.8 to 1.5 eV too narrow, and can close."], "values": {"sites": {"Ag": {"Vzz_1e21_V_per_m2": 0.0}, "Ra": {"Vzz_1e21_V_per_m2": 0.0}, "I": {"Vzz_1e21_V_per_m2": 0.0}, "O": {"Vzz_1e21_V_per_m2": 15.0, "asymmetry": 0.0, "Vzz_axis": "along ⟨100⟩ (towards a neighbouring I)", "isotope": "17O", "quadrupole_coupling_size_MHz": 9.26, "highest_NQR_line_MHz": 2.78}}}, "structure": {"cell": {"a": 8.581}, "sites": [["Ag", "4a", 0, 0, 0], ["Ra", "8c", 0.25, 0.25, 0.25], ["I", "4b", 0.5, 0.5, 0.5], ["O", "24e", 0.2786, 0, 0]], "relaxed_in": "r²SCAN", "starting_structure": "a guess, made by putting other elements into another crystal's structure, with its cell estimated from like compounds, by learned potentials and a fit to DFT's volumes"}, "ground_state": {"method": "r²SCAN", "program": "dft", "energy_above_hull_meV_per_atom": 0, "magnetic_order": "none"}, "notes_on_the_results": {"notes": ["Among the atoms of O, Vzz lies along 3 different directions.", "By Löwdin's projections, O's p orbital along the axis of Vzz holds 1.43 electrons, and the two across it 1.80 each on average. These counts move charge from anions to cations, so they compare only between sites with like neighbours, and to about 0.03 electron. In our tests such counts followed large changes of a gradient, but not always those of about 10%.", "The remaining notes are on the crystal's structure and ground state.", "The crystal's relaxation began in space group R-3 with 10 atoms in the primitive cell, and ended within 0.03 Å of the higher symmetry of space group Fm-3m."]}, "run_times": {"this_property": ["r²SCAN single point with electric field gradients (10 atoms, 6×6×6 k-mesh): 20 s on 4 vCPUs (Intel Xeon).", "r²SCAN single point (10 atoms, 6×6×6 k-mesh): 24 s on 4 vCPUs (Intel Xeon).", "Together these used 2.9 vCPU-minutes."]}}